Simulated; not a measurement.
{"formula": "SbF3", "space_group": "Ama2", "property": "spin–orbit splittings at the band edges", "method": {"name": "r²SCAN with spin–orbit coupling", "program": "dft", "known_error": "In our tests on 11 semiconductors with no atom heavier than tellurium, r²SCAN's split-off energies were typically 5% under the measured ones (in Carrier and Wei, arXiv:cond-mat/0403409), while its gaps are usually too narrow, and its spin splittings have had only one test against measurement (Sakano et al., arXiv:1205.3005)."}, "notes": ["The bands, and so the gap, were made self-consistent with spin–orbit coupling, with no atom moved.", "The ground state's gap with the coupling is from another run, whose band edges were sought in another way.", "Coordinates of k are in the reciprocal axes of the conventional cell.", "The remaining notes are on the crystal's structure and ground state.", "The gap of a halide in r²SCAN+rVV10 is typically 25 to 35% too narrow, by our tests."], "values": {"r²SCAN_gap_without_the_coupling_eV": 5.11, "r²SCAN_gap_with_the_coupling_eV": 4.97, "valence_top_at": "near k = (0.17, 1, 0)", "conduction_bottom_at": "near k = (0.15, 0, 0)", "valence_spin_splitting_meV": 24, "valence_spin_splitting_coefficient_α_eV_Å": 0.12, "conduction_spin_splitting_meV": 230, "conduction_spin_splitting_coefficient_α_eV_Å": 0.99}, "measured": ["Measured: optical gap 4.3 eV (UV-vis-NIR absorption edge)."], "structure": {"cell": {"a": 7.207, "b": 7.296, "c": 4.722}, "sites": [["Sb", "4b", 0.25, 0.2061, 0], ["F", "4b", 0.25, 0.4616, 0.1397], ["F", "8c", 0.0715, 0.2945, 0.7154]], "relaxed_in": "r²SCAN+rVV10", "starting_structure": "a measured one from the Crystallography Open Database"}, "ground_state": {"method": "r²SCAN+rVV10", "program": "dft", "energy_above_hull_meV_per_atom": 0, "magnetic_order": "none"}, "notes_on_the_results": {"notes": ["Without the coupling, neither edge is a threefold level that lies clear of the other bands, so no split-off energy is given.", "Spins at the valence edge: the band's two branches lie 24 meV apart. The edge lies 0.145 Å⁻¹ from the zone-boundary point k = (0, 1, 0), where time reversal makes them meet, and 18 meV higher than the band there. Near that point they part by 2αk, with a linear coefficient α of 0.12 eV Å along [0 1 0], 0.09 along [1 0 0], and next to nothing at right angles to both. The spins circle round the point at right angles to k, in Rashba's pattern. Their component along any one axis makes up at most 66% of their squared length, with each direction of k weighted by its splitting squared. Rashba's pattern makes up 97% of the spins' squared length, with the same weights.", "Spins at the conduction edge: the band's two branches lie 230 meV apart. The edge lies 0.127 Å⁻¹ from Γ, where time reversal makes them meet, and 72 meV lower than the band there. Near Γ they part by 2αk, with a linear coefficient α of 0.99 eV Å along [1 0 0] and next to nothing across it. The spins keep mostly to one axis, along [0 1 0]. Their component along it makes up 100% of their squared length, with each direction of k weighted by its splitting squared. Rashba's pattern makes up 56% of the spins' squared length, with the same weights.", "The remaining notes are on the crystal's structure and ground state.", "Its volume ends 7% smaller than in the measured structure from which it began. The calculation leaves out thermal and zero-point expansion."]}, "run_times": {"this_property": ["r²SCAN single point (8 atoms, 96 k-points): 4 s on 4 vCPUs (AMD EPYC 9R45).", "r²SCAN single point (8 atoms, 288 k-points): 11 s on 4 vCPUs (AMD EPYC).", "r²SCAN single point with band energies, 2 runs (8 atoms, 96 k-points): 10 s (bands at 18 k-points) and 12 s (bands at 78 k-points) on 4 vCPUs (AMD EPYC).", "r²SCAN+SOC single point with band energies (8 atoms, 96 k-points, with a search for the band edges over many further k-points): 14 s on 16 vCPUs (AMD EPYC).", "Together these used 6.2 vCPU-minutes."]}}